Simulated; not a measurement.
{"material": "amorphous SiO₂/largely crystalline HfO₂ with an oxide layer of 50% Lu and 50% P", "family": "dipole layers between amorphous silica and largely crystalline hafnia", "design": {"dopant": "P", "codopant": "Lu", "share": 50}, "added_cations_1e14_per_cm2": {"Lu": 3.63, "P": 3.63}, "method": "Learned potentials made this structure. NEP89 quenched the two films, and PET-MAD relaxed them, and then, with every mass set to 25 u, melted the middle of the stack at 5000 K, held it at 3200 K for 4.5 ps, cooled it to 1400 K in 9 ps and then to 100 K, and relaxed it. r²SCAN at 500 eV (PAW, Γ point, dipole correction) then relaxed it for up to 12 steps, towards 0.12 eV/Å. Atoms tagged 0 stayed where the potentials put them, and those tagged 2 moved as one body. The undoped stacks' and crystalline oxides' values were calculated beforehand in the DFT code, with the same PAW files. A threshold shift is the vacuum step of a blank, which is the same stack with a layer of HfO₂, less this stack's. In trials with P alone, no chain of bonds joined the silica to the hafnia in 3 of 16 cells. The shift of such a cell is that of two separate faces with the oxide between them, and not of a bonded gate stack.", "check_against_measurements": "This method missed its check: for six elements, differences between mean shifts were 0.32 V off, where 0.25 was allowed and predicting no change gives 0.44. That supports a large change's direction, and not its size. The other quantities are unchecked. No measured shift was compared for Lu. No measured shift was compared for P.", "limits": "There is no silicon channel, gate metal or fixed charge, and the layer was put at the interface by hand. The potentials have no explicit long-range electrostatics. PET-MAD's energies favour large dipoles more than r²SCAN's do, so it probably exaggerates differences between layers. The slab's free faces can set its gap. The melt's height is fixed by an assumed volume for each oxide, which the added thickness mostly repeats.", "note": "This is one small glass. Its step scatters from glass to glass by 0.6 to 1.2 V, depending on the layer, so only the mean of many is a prediction. A state's shares are as the DFT code divides it among the atoms, and another division would give other shares.", "zero_of_the_shifts": "The blank only adds HfO₂ to HfO₂, which should shift nothing, yet its vacuum step lies 0.26 ± 0.05 V from that of the stack with no layer, for an unknown cause. So the zero of these shifts is unsure by about that much, and those from the blank were mostly more negative than the measured ones.", "threshold_shift_of_all_cells_V": {"mean": -0.295, "standard_error": 0.094, "cells": 126, "mean_from_the_stack_with_no_layer": -0.034}, "r2SCAN": {"vacuum_step_hafnia_less_silica_eV": -1.623, "slab_gap_eV": 3.777, "highest_filled_state_shares": {"O": 0.81, "Si": 0.0, "Hf": 0.01, "P": 0.0, "Lu": 0.17}, "lowest_empty_state_shares": {"O": 0.41, "Si": 0.0, "Hf": 0.59, "P": 0.0, "Lu": 0.0}, "threshold_shift_V": 0.052, "largest_force_left_eV_per_angstrom": 0.082, "dopants": {"Lu": {"effective_coordination_number": 4.53, "oxygen_bond_angstrom": 2.162, "share_of_its_oxygens_on_Si": 0.29, "share_of_its_oxygens_on_Hf": 0.53}, "P": {"effective_coordination_number": 3.96, "oxygen_bond_angstrom": 1.537, "share_of_its_oxygens_on_Si": 0.12, "share_of_its_oxygens_on_Hf": 0.69}}, "Si_O_Si_bridges": 46, "oxygens_on_one_Si": 5, "O_O_bonds": 0}, "structure_from_the_learned_potentials": {"cell_angstrom": [10.5, 10.5, 30.0], "elements": "O Si Si O O Si Si O O Si O O O O O O Si Si O O O O O Si O O O O O Si O O Si Si Si O O O O O Si O Si O O Si O Si O O O O O O Si Si Si O Si O Si O O O O O Si Si Si O O O O O O O Hf O O Hf Hf O Hf O Hf O O Hf O O O Hf O O Hf O Hf O O Hf O O O O Hf O O O Hf Hf O O O Hf O Hf O Hf O O O Hf O Hf O Hf O O O Hf O O Hf O O Hf O Hf O O O Hf O O O O O O O O P O O Lu O Lu O Lu O P O O P O O P Lu O", "tags": "011101101001001000001100111100000101100011010011010001100011010011011000122121121211212112122221111211222212211222212111211221121211122122112122111111111111111111111111", "positions_angstrom": [[3.617, 1.126, 7.54], [0.231, 0.94, 11.866], [7.77, 0.772, 11.904], [8.005, 1.077, 10.329], [2.63, 7.328, 5.714], [7.042, 5.697, 11.687], [2.895, 2.25, 11.65], [6.095, 4.151, 5.951], [4.084, 10.085, 13.162], [1.507, 3.139, 6.336], [9.418, 0.23, 6.168], [1.995, 8.177, 10.243], [2.141, 4.634, 6.097], [0.182, 6.115, 6.159], [6.1, 2.943, 10.329], [10.441, 2.784, 6.004], [6.279, 2.517, 6.141], [1.749, 6.162, 6.49], [7.219, 9.412, 7.019], [8.988, 1.961, 8.09], [1.639, 7.682, 13.025], [9.212, 0.512, 12.559], [2.459, 2.173, 5.44], [8.832, 9.543, 7.12], [6.332, 4.455, 12.49], [4.834, 8.332, 11.39], [10.219, 7.336, 11.115], [0.297, 4.803, 10.428], [9.32, 8.074, 6.724], [2.61, 7.685, 8.809], [4.846, 8.746, 6.48], [6.202, 2.205, 7.74], [6.778, 5.261, 6.941], [5.347, 9.349, 12.572], [9.443, 6.507, 7.095], [0.11, 0.951, 10.205], [6.975, 2.043, 12.697], [1.699, 2.822, 7.931], [9.465, 6.393, 8.727], [7.808, 2.2, 5.689], [0.627, 4.006, 11.824], [5.932, 6.166, 10.641], [3.26, 8.761, 6.257], [10.364, 2.611, 12.05], [5.09, 1.649, 5.424], [9.194, 1.832, 6.466], [2.99, 1.716, 10.101], [1.014, 8.232, 11.57], [9.324, 9.931, 8.619], [8.383, 5.368, 10.896], [3.969, 6.852, 9.123], [2.619, 8.9, 7.735], [6.53, 4.688, 8.441], [0.731, 9.744, 12.087], [5.885, 2.997, 11.9], [3.077, 2.262, 8.567], [6.088, 8.315, 7.387], [6.265, 6.781, 6.896], [9.746, 6.014, 10.273], [2.234, 3.72, 11.704], [3.602, 1.123, 5.909], [1.894, 1.233, 12.465], [8.343, 5.433, 6.596], [1.749, 6.509, 8.097], [6.612, 10.154, 11.946], [0.294, 5.016, 13.036], [5.746, 3.326, 8.818], [9.263, 0.901, 9.317], [5.164, 7.449, 10.079], [5.972, 8.356, 9.019], [3.092, 10.142, 5.407], [4.138, 3.494, 8.667], [4.629, 8.454, 18.423], [0.293, 7.926, 22.57], [0.341, 9.677, 24.525], [1.213, 9.509, 20.846], [1.707, 9.676, 23.05], [7.5, 6.902, 12.682], [9.156, 9.755, 20.092], [6.956, 2.669, 23.068], [0.271, 7.768, 20.339], [5.545, 0.924, 22.58], [3.816, 1.128, 20.465], [7.239, 8.276, 19.238], [9.548, 4.42, 24.16], [1.113, 0.419, 15.637], [8.4, 9.673, 24.59], [8.046, 6.39, 19.115], [9.698, 1.815, 16.598], [8.067, 4.419, 22.782], [4.048, 6.193, 16.862], [6.956, 6.17, 23.068], [3.143, 9.674, 24.584], [8.402, 6.173, 24.59], [1.707, 2.675, 23.047], [9.89, 7.552, 18.546], [3.128, 7.902, 17.113], [1.955, 1.882, 20.656], [6.11, 8.592, 13.845], [6.959, 9.671, 23.064], [4.078, 6.334, 20.351], [4.841, 3.613, 16.117], [5.586, 2.669, 24.54], [5.54, 4.418, 22.582], [1.706, 6.176, 23.05], [2.822, 7.926, 22.766], [7.932, 6.69, 17.129], [8.071, 7.921, 22.776], [9.546, 7.922, 24.16], [3.059, 4.39, 16.668], [9.397, 6.251, 20.73], [5.542, 7.915, 22.581], [8.401, 2.669, 24.593], [9.548, 0.922, 24.159], [5.587, 6.167, 24.541], [0.395, 0.776, 20.174], [0.291, 4.424, 22.568], [5.23, 8.199, 20.392], [4.534, 2.94, 20.56], [1.611, 6.117, 20.862], [0.343, 2.675, 24.526], [9.726, 3.906, 16.873], [6.723, 6.271, 20.939], [4.289, 4.423, 24.162], [5.586, 9.671, 24.531], [1.08, 6.173, 14.407], [2.728, 4.873, 18.85], [2.824, 0.923, 22.764], [6.766, 9.73, 20.958], [4.289, 7.922, 24.162], [2.579, 5.134, 14.92], [4.09, 9.628, 20.887], [9.167, 4.101, 20.798], [2.82, 4.428, 22.766], [0.342, 6.173, 24.526], [9.602, 7.69, 16.513], [0.295, 0.929, 22.568], [4.291, 0.922, 24.16], [7.159, 0.182, 18.663], [4.014, 0.972, 18.58], [8.073, 0.922, 22.773], [5.662, 4.477, 20.436], [3.144, 2.674, 24.577], [3.144, 6.176, 24.581], [9.651, 9.743, 16.631], [9.176, 4.539, 18.755], [7.283, 3.349, 20.817], [6.399, 5.155, 18.693], [8.406, 7.936, 14.753], [1.209, 3.691, 16.886], [7.671, 9.724, 19.686], [0.628, 0.52, 18.178], [10.13, 5.725, 15.835], [2.287, 9.774, 14.171], [6.369, 6.371, 14.798], [5.229, 10.386, 17.342], [6.227, 0.8, 15.839], [6.249, 5.324, 16.588], [1.268, 7.761, 15.933], [2.68, 6.095, 19.717], [2.116, 7.361, 18.971], [9.801, 2.362, 20.457], [7.123, 7.455, 14.097], [7.796, 3.824, 16.065], [3.643, 9.36, 15.963], [0.037, 0.52, 16.721], [6.441, 2.538, 15.07], [4.404, 2.475, 12.301]]}, "structure_after_r2SCAN": {"cell_angstrom": [10.5, 10.5, 30.0], "elements": "O Si Si O O Si Si O O Si O O O O O O Si Si O O O O O Si O O O O O Si O O Si Si Si O O O O O Si O Si O O Si O Si O O O O O O Si Si Si O Si O Si O O O O O Si Si Si O O O O O O O Hf O O Hf Hf O Hf O Hf O O Hf O O O Hf O O Hf O Hf O O Hf O O O O Hf O O O Hf Hf O O O Hf O Hf O Hf O O O Hf O Hf O Hf O O O Hf O O Hf O O Hf O Hf O O O Hf O O O O O O O O P O O Lu O Lu O Lu O P O O P O O P Lu O", "tags": "011101101001001000001100111100000101100011010011010001100011010011011000122121121211212112122221111211222212211222212111211221121211122122112122111111111111111111111111", "positions_angstrom": [[3.617, 1.126, 7.54], [0.233, 0.887, 11.831], [7.787, 0.705, 11.845], [8.023, 1.069, 10.297], [2.63, 7.328, 5.714], [7.036, 5.633, 11.594], [2.894, 2.202, 11.626], [6.095, 4.151, 5.951], [4.132, 10.142, 13.028], [1.507, 3.139, 6.336], [9.418, 0.23, 6.168], [1.985, 8.184, 10.218], [2.141, 4.634, 6.097], [0.182, 6.115, 6.159], [6.1, 2.882, 10.302], [10.441, 2.784, 6.004], [6.279, 2.517, 6.141], [1.749, 6.162, 6.49], [7.219, 9.412, 7.019], [8.988, 1.961, 8.09], [1.684, 7.61, 12.929], [9.216, 0.452, 12.52], [2.459, 2.173, 5.44], [8.832, 9.543, 7.12], [6.346, 4.403, 12.426], [4.832, 8.265, 11.377], [10.228, 7.252, 11.09], [0.291, 4.705, 10.301], [9.32, 8.074, 6.724], [2.61, 7.685, 8.809], [4.846, 8.746, 6.48], [6.202, 2.205, 7.74], [6.778, 5.261, 6.941], [5.367, 9.322, 12.498], [9.443, 6.507, 7.095], [0.141, 0.92, 10.172], [6.958, 1.96, 12.617], [1.699, 2.822, 7.931], [9.465, 6.393, 8.727], [7.808, 2.2, 5.689], [0.605, 3.933, 11.71], [5.923, 6.096, 10.556], [3.26, 8.761, 6.257], [10.354, 2.549, 12.012], [5.09, 1.649, 5.424], [9.194, 1.832, 6.466], [3.011, 1.674, 10.084], [1.0, 8.174, 11.52], [9.324, 9.931, 8.619], [8.392, 5.279, 10.848], [3.969, 6.852, 9.123], [2.619, 8.9, 7.735], [6.53, 4.688, 8.441], [0.722, 9.683, 12.05], [5.875, 2.954, 11.861], [3.077, 2.262, 8.567], [6.088, 8.315, 7.387], [6.265, 6.781, 6.896], [9.752, 5.937, 10.237], [2.215, 3.664, 11.648], [3.602, 1.123, 5.909], [1.891, 1.179, 12.432], [8.343, 5.433, 6.596], [1.749, 6.509, 8.097], [6.662, 10.06, 11.864], [0.205, 4.988, 12.854], [5.746, 3.326, 8.818], [9.284, 0.9, 9.298], [5.176, 7.415, 10.054], [5.972, 8.356, 9.019], [3.092, 10.142, 5.407], [4.138, 3.494, 8.667], [4.661, 8.144, 18.135], [0.298, 7.615, 22.259], [0.347, 9.367, 24.214], [1.229, 9.225, 20.559], [1.713, 9.365, 22.739], [7.445, 6.906, 12.52], [9.176, 9.433, 19.825], [6.962, 2.358, 22.758], [0.261, 7.495, 20.051], [5.55, 0.613, 22.269], [3.832, 0.806, 20.193], [7.254, 7.98, 18.949], [9.554, 4.109, 23.85], [1.076, 0.258, 15.395], [8.406, 9.362, 24.279], [8.04, 6.081, 18.83], [9.626, 1.59, 16.332], [8.073, 4.108, 22.471], [3.994, 5.927, 16.573], [6.962, 5.859, 22.757], [3.148, 9.363, 24.273], [8.408, 5.862, 24.279], [1.713, 2.364, 22.736], [9.878, 7.271, 18.279], [3.122, 7.651, 16.857], [1.972, 1.581, 20.35], [6.069, 8.548, 13.784], [6.965, 9.36, 22.753], [4.064, 6.031, 20.059], [4.803, 3.342, 15.867], [5.592, 2.358, 24.23], [5.546, 4.108, 22.271], [1.712, 5.865, 22.739], [2.828, 7.615, 22.455], [7.915, 6.414, 16.86], [8.076, 7.61, 22.466], [9.552, 7.611, 23.849], [3.015, 4.109, 16.374], [9.401, 5.969, 20.456], [5.548, 7.604, 22.27], [8.406, 2.358, 24.283], [9.554, 0.612, 23.848], [5.592, 5.857, 24.23], [0.398, 0.498, 19.907], [0.296, 4.114, 22.258], [5.248, 7.878, 20.093], [4.549, 2.617, 20.292], [1.598, 5.806, 20.557], [0.349, 2.364, 24.215], [9.678, 3.682, 16.564], [6.721, 5.962, 20.638], [4.295, 4.112, 23.851], [5.591, 9.361, 24.22], [1.111, 6.02, 14.227], [2.702, 4.593, 18.55], [2.83, 0.613, 22.453], [6.777, 9.445, 20.655], [4.295, 7.611, 23.851], [2.56, 4.88, 14.627], [4.111, 9.299, 20.594], [9.175, 3.816, 20.503], [2.826, 4.117, 22.455], [0.348, 5.862, 24.216], [9.583, 7.455, 16.282], [0.301, 0.618, 22.257], [4.296, 0.611, 23.85], [7.22, -0.112, 18.371], [4.054, 0.644, 18.314], [8.079, 0.611, 22.463], [5.657, 4.16, 20.128], [3.149, 2.364, 24.266], [3.149, 5.865, 24.27], [9.645, 9.521, 16.383], [9.18, 4.254, 18.468], [7.288, 3.061, 20.497], [6.377, 4.872, 18.397], [8.361, 7.835, 14.602], [1.156, 3.448, 16.567], [7.696, 9.417, 19.397], [0.596, 0.325, 17.91], [10.112, 5.528, 15.575], [2.311, 9.684, 13.978], [6.3, 6.286, 14.603], [5.28, 10.066, 17.074], [6.283, 0.483, 15.581], [6.188, 5.094, 16.31], [1.259, 7.522, 15.781], [2.668, 5.809, 19.422], [2.121, 7.091, 18.697], [9.808, 2.07, 20.264], [7.07, 7.388, 13.953], [7.746, 3.617, 15.804], [3.645, 9.127, 15.721], [-0.013, 0.316, 16.467], [6.406, 2.264, 14.877], [4.395, 2.46, 12.286]]}, "run_times": ["melt and quench of 2 cells with the learned potential PET-MAD, 64 runs (168 atoms): 2,691 to 5,800 s each on 4 vCPUs (AMD EPYC, Intel Xeon).", "r²SCAN relaxation, 128 runs (168 atoms): 142 to 1,393 s each on 16 vCPUs (AMD EPYC, Intel Xeon).", "HSE06 single point, 4 runs (168 atoms): 432 to 876 s each on 16 vCPUs (AMD EPYC, Intel Xeon)."]}